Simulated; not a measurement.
{"formula": "AgCuPdO4", "space_group": "Imma", "property": "band gap", "method": {"name": "HSE06, without phonons or spin–orbit coupling", "program": "dft", "known_error": "In our tests HSE06 and r²SCAN disagreed on which magnets are half-metals, as on Co₂MnSi and Co₂FeSi, and we have no test of one spin's gap against measurement."}, "notes": ["HSE06 exaggerates a metal's splitting of the spins, and can make a half-metal of one that really has no such gap, or no moments.", "The calculation keeps the crystal's symmetry, so it could miss a gap that needs orbitals or charges to order, or atoms to pair.", "The remaining notes are on the crystal's structure and ground state.", "r²SCAN binds monovalent Cu in oxides too weakly against divalent Cu and the metal, by about 0.1 eV for each Cu atom in our test against measurement. So it makes Cu₂O unstable against CuO and Cu, though the real one is stable.", "Without a U, r²SCAN can turn an insulating oxide or halide with moments into a metal.", "r²SCAN can give a metal moments that are too large, or that the real one lacks, and can choose the wrong order."], "caution": "Some of these results are doubtful; see the notes after them.", "structure": {"cell": {"a": 5.585, "b": 6.172, "c": 9.596}, "sites": [["Ag", "4e", 0, 0.25, 0.6666], ["Cu", "4c", 0.25, 0.25, 0.25], ["Pd", "4a", 0, 0, 0], ["O", "8h", 0, 0.0498, 0.2085], ["O", "8i", 0.2296, 0.25, 0.996]], "relaxed_in": "r²SCAN", "starting_structure": "a calculated one from the Alexandria database"}, "values": {"band_gap_eV": 0.0, "gap_of_one_spin_eV": 2.09}, "ground_state": {"method": "r²SCAN", "program": "dft", "energy_above_hull_meV_per_atom": 39, "band_gap_eV": 0.0, "magnetic_order": "ferromagnetic", "kind_of_order_is_decided_in_this_method": false}, "notes_on_the_results": {"notes": ["It is a half-metal in HSE06: the minority spin has a gap of 2.09 eV, with the Fermi level about 0.6 eV above the gap's lower edge.", "In r²SCAN it isn't a half-metal.", "HSE06's run for the gap ends with other moments than the ground state's: the moment on one Cu goes from 0.15 to 0.53 μB.", "The remaining notes are on the crystal's structure and ground state.", "The magnetic order is undecided, since the lowest states are too close to rank with confidence."]}, "run_times": {"this_property": ["HSE06 single point with band energies (14 atoms, 5×5×5 k-mesh, bands at 12 k-points, spin-polarised): 23 min on 16 vCPUs (AMD EPYC).", "PBEsol+U single point (14 atoms, 16 k-points, spin-polarised): 6 s on 4 vCPUs (AMD EPYC).", "HSE06 single point (14 atoms, 5×5×5 k-mesh, spin-polarised): 12 min on 16 vCPUs (AMD EPYC).", "Together these used 9.2 vCPU-hours."]}}